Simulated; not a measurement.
{"material": "amorphous ZrO₂", "defect": "interstitial Fe", "method": "These results are calculated by density functional theory, in the hybrid HSE06 unless a key names another functional. The film is modelled by 6 periodic cells, with no surface, which were chosen from 12 for a low energy and a wide gap. First the learned potential PET-MAD-S 1.6 quenched them from the melt at about 70 K/ps, with springs to keep hot anions from pairing. r²SCAN then aged each by keeping whichever of over 100 local disturbances lowered it, and r²SCAN+rVV10 relaxed it to zero stress. Plain r²SCAN then relaxed its atoms once more. Each site is a random hollow of a cell. The film only relaxes about the defect, and isn't melted or annealed with it, so an impurity that was there during growth may be bonded otherwise. The search can move the defect by a bond or more, and to another place at each charge. Our plane-wave PAW DFT code relaxed each charge at fixed volume and spin, first in r²SCAN (500 eV) from distorted starts and from the neighbouring charges' structures, and then in HSE06 (450 eV) from the best of those, at Γ. Spin–orbit coupling and zero-point motion are left out. Charged cells have Kumagai and Oba's correction, and vertical levels that of Gake et al., both in our own code, with the film's dielectric constants from perturbation theory in r²SCAN, at Γ in one to three of its cells.", "known_error": "In our tests, mostly on vacancies, H and main-group guests in oxides and nitrides, a site's thermodynamic level in HSE06 moved by 0.05 eV in VASP at the same structures (root mean square), by 0.2 in a cell four times as large, and by 0.2 with 60% more starts, which moved a mean of six sites by 0.1. Most hardly moved, and a few by 1 eV or more. Those starts moved HSE06's vertical levels by 0.4 eV, and formation energies in both HSE06 and r²SCAN by 0.2, apart from two sites in Si₃N₄. Where we compared them, HSE06's gaps of such cells lay from about 1.5 eV under measured ones (SiO₂ and AlN) to about 1 over (Nb₂O₅), so whether a level near an edge is in a real film's gap isn't settled.", "check_against_measurements": "In HSE06, eleven vertical levels in amorphous oxides were 0.9 eV from measured absorption, photoemission and detrapping energies (root mean square), which misses our bar of 0.6, though an absorption also has the attraction that these leave out. The error in a change was 1.2 eV, against 2.1 for predicting none. HSE06's thermodynamic levels in two silicate glasses failed against redox potentials in melts: under 80% of pairs were in order, and changes were worse than predicting none. A melt compensates each charge and these cells don't, and the errors follow the defect's charge, by about 1 eV for each unit.", "definitions": "A level is the Fermi level at which two relaxed charges are equal in energy, whatever barrier lies between them. A vertical level keeps the atoms of its first charge, and has no attraction between electron and hole. Each method's edges are its own highest filled and lowest empty levels of the same cell with nothing added. They can be tail states, and they and the film's own traps can lie on the miscoordinated atoms that a fast quench leaves. U is the level at which a charge gains an electron less that at which it loses one. It is given only at sites where every carrier is on or beside the defect, and the spin on the Fe changes in both steps with no bond between anions made or broken, so its mean needn't be the difference of the mean levels. A carrier counts as spread if under about half of it lies in a sphere of 15 atoms' volume. So small a cell can't hold a shallow, hydrogen-like state. A state with no unpaired electron is spin-restricted. Each method has its own state of each charge, which is the lowest that it found, except that one with a spread carrier has to be 0.7 eV lower to count, and one with a carrier trapped elsewhere 0.5 eV. Charges that weren't tried can be lower, as the film itself can trap further carriers. A bond is any contact within 0.45 Å of the covalent radii's sum that no third atom bridges at over 80°. Formation energies have the Fermi level at the method's own valence edge, and exchange atoms with bcc Fe. They leave out what the glass itself gained, where undoing the defect shows a gain. If the Fe held all the change, its formal valence would be the charge. An atom's spin or share is that in its Voronoi cell.", "charges_tried": ["+4", "+3", "+2", "+1", "0"], "site": "3 of 6", "place_angstrom": [4.46, 8.72, 10.59], "the_host_cells_atoms_by_number_of_bonds_in_r2scan": {"O": {"2": 2, "3": 44, "4": 26}, "Zr": {"5": 1, "6": 14, "7": 17, "8": 4}}, "structure_before_relaxing_made_from_the_r2scan_host": {"lattice_angstrom": [[10.934, -0.122, 0.162], [-0.114, 11.28, 0.072], [0.161, 0.07, 10.862]], "positions_angstrom": {"O1": [3.13, 9.31, 3.2], "O2": [2.6, 5.38, 9.8], "O3": [5.47, 4.79, 5.38], "O4": [10.8, 6.61, 10.31], "O5": [4.55, 7.03, 3.26], "O6": [2.62, 10.76, 8.12], "O7": [4.6, 0.75, 9.43], "O8": [3.43, 4.46, 2.07], "O9": [6.38, 7.21, 7.99], "O10": [10.29, 1.44, 11.53], "O11": [7.09, 6.42, 3.68], "O12": [6.81, 1.28, 4.74], "O13": [9.45, -0.11, 6.65], "O14": [0.7, 9.49, 3.93], "O15": [7.52, 9.7, 7.96], "O16": [8.4, 7.69, 9.93], "O17": [2.09, 2.19, 8.44], "O18": [2.09, 0.56, 2.9], "O19": [9.95, 2.79, 7.47], "O20": [8.09, 10.7, 4.19], "O21": [4.83, 9.09, 8.9], "O22": [7.8, 10.85, 10.19], "O23": [1.36, 7.56, 6.01], "O24": [4.35, 2.72, 0.36], "O25": [3.5, 4.63, 7.32], "O26": [9.49, 7.07, 3.08], "O27": [10.01, 9.75, 10.71], "O28": [7.24, 2.45, 10.12], "O29": [2.85, 8.97, 0.73], "O30": [9.56, 6.37, 6.43], "O31": [8.59, 5.69, 1.14], "O32": [11.3, 3.45, 9.98], "O33": [6.01, 9.33, 2.89], "O34": [0.92, 5.54, 1.14], "O35": [10.4, 11.09, 2.65], "O36": [4.42, 11.37, 4.52], "O37": [10.81, 5.21, 4.39], "O38": [1.76, 3.09, 3.58], "O39": [4.76, 0.81, 1.92], "O40": [8.69, 3.93, 5.16], "O41": [4.44, 7.04, 6.27], "O42": [0.84, 10.7, 6.16], "O43": [-0.87, 3.77, 2.12], "O44": [10.79, 1.36, 4.8], "O45": [3.03, 5.32, 4.55], "O46": [4.48, 3.01, 3.83], "O47": [6.97, 3.86, 3.37], "O48": [7.43, 1.69, 7.17], "O49": [7.08, 4.29, 7.31], "O50": [3.61, 6.7, 0.73], "O51": [1.58, 7.08, 3.39], "O52": [0.49, 8.33, 1.2], "O53": [8.52, -2.15, 1.88], "O54": [2.6, 1.38, 5.91], "O55": [9.32, 8.7, 5.12], "O56": [7.27, 0.68, 1.59], "O57": [3.28, 9.25, 5.98], "O58": [-0.09, 0.63, 8.6], "O59": [2.0, -0.06, 10.96], "O60": [5.85, 5.12, 1.22], "O61": [8.75, 4.98, 9.45], "O62": [4.89, 2.57, 6.55], "O63": [2.16, 8.43, 9.18], "O64": [5.61, 5.13, 9.49], "O65": [1.75, 2.48, 11.95], "O66": [5.15, 10.12, 0.27], "O67": [11.18, 5.35, 8.0], "O68": [6.61, 9.12, 5.47], "O69": [5.36, 10.92, 7.0], "O70": [6.27, 7.72, 11.27], "O71": [10.48, 8.63, 8.12], "O72": [1.26, 3.57, 6.27], "Zr73": [6.75, 3.14, 5.47], "Zr74": [9.7, 6.71, 8.46], "Zr75": [10.09, 10.6, 4.74], "Zr76": [8.11, 3.04, 8.47], "Zr77": [9.52, 7.8, 0.93], "Zr78": [0.22, 1.96, 2.57], "Zr79": [1.01, 1.56, 10.16], "Zr80": [1.61, 5.07, 3.0], "Zr81": [6.15, 0.06, 3.25], "Zr82": [8.96, -0.27, 1.03], "Zr83": [0.53, 1.47, 6.7], "Zr84": [10.26, 4.59, 0.39], "Zr85": [1.49, 9.95, 1.99], "Zr86": [1.77, 4.26, 8.33], "Zr87": [3.31, 3.48, 5.48], "Zr88": [4.24, 4.82, 10.97], "Zr89": [5.41, 5.53, 7.36], "Zr90": [6.99, 5.89, -0.26], "Zr91": [7.69, 8.39, 3.82], "Zr92": [8.64, 5.02, 3.35], "Zr93": [4.13, 0.97, 7.46], "Zr94": [3.44, 10.21, 9.93], "Zr95": [5.26, 5.06, 3.3], "Zr96": [5.36, 8.72, 6.94], "Zr97": [4.59, 8.38, 1.72], "Zr98": [3.38, 2.28, 2.22], "Zr99": [1.96, 7.23, 10.82], "Zr100": [10.34, 4.45, 6.24], "Zr101": [7.32, 11.15, 6.26], "Zr102": [2.62, 10.86, 4.73], "Zr103": [10.79, 7.36, 4.73], "Zr104": [9.37, 10.25, 8.75], "Zr105": [3.12, 7.51, 4.69], "Zr106": [1.57, 9.12, 7.35], "Zr107": [6.62, 9.15, 9.83], "Zr108": [5.93, 1.19, 10.98], "Fe109": [4.46, 8.72, 10.59]}}, "gap_in_hse06_ev": 5.15, "gap_in_r2scan_ev": 3.99, "levels": [{"charges": "+4/+3", "above_valence_edge_in_hse06_ev": 0.86, "below_conduction_edge_in_hse06_ev": 4.29, "above_valence_edge_in_r2scan_ev": 0.56}, {"charges": "+3/+2", "above_valence_edge_in_hse06_ev": 1.92, "below_conduction_edge_in_hse06_ev": 3.23, "above_valence_edge_in_r2scan_ev": 1.46}, {"charges": "+2/+1", "above_valence_edge_in_hse06_ev": 3.65, "below_conduction_edge_in_hse06_ev": 1.5, "above_valence_edge_in_r2scan_ev": 2.6}, {"charges": "+1/0", "above_valence_edge_in_hse06_ev": 4.53, "below_conduction_edge_in_hse06_ev": 0.62, "above_valence_edge_in_r2scan_ev": 3.33}], "vertical_levels": [{"from_charge": "+4", "to_charge": "+3", "above_valence_edge_in_hse06_ev": 2.17, "below_conduction_edge_in_hse06_ev": 2.98}, {"from_charge": "+3", "to_charge": "+4", "above_valence_edge_in_hse06_ev": -0.46, "below_conduction_edge_in_hse06_ev": 5.6, "notes_on_hse06": ["Here it lies within the valence band."]}, {"from_charge": "+3", "to_charge": "+2", "above_valence_edge_in_hse06_ev": 3.28, "below_conduction_edge_in_hse06_ev": 1.87}, {"from_charge": "+2", "to_charge": "+3", "above_valence_edge_in_hse06_ev": 0.47, "below_conduction_edge_in_hse06_ev": 4.67}, {"from_charge": "+2", "to_charge": "+1", "above_valence_edge_in_hse06_ev": 4.54, "below_conduction_edge_in_hse06_ev": 0.6}, {"from_charge": "+1", "to_charge": "+2", "above_valence_edge_in_hse06_ev": 2.49, "below_conduction_edge_in_hse06_ev": 2.66}, {"from_charge": "0", "to_charge": "+1", "above_valence_edge_in_hse06_ev": 3.53, "below_conduction_edge_in_hse06_ev": 1.61}], "u_by_charge_in_hse06_ev": {"+3": 1.06, "+2": 1.73, "+1": 0.88}, "states_in_hse06": [{"charge": "+4", "unpaired_electrons": 4, "carriers": "on or beside the defect", "lowest_of_the_charges_tried_at_fermi_levels": "below 0.86 eV", "formation_energy_in_r2scan_ev": -4.86, "correction_included_in_hse06_ev": 1.7, "bonds_of_the_added_Fe": "O at 1.77, O at 1.83, O at 1.85, O at 1.89, O at 1.89 Å", "atoms_with_most_spin": [{"atom": "Fe109", "spin": 3.4}, {"atom": "O70", "spin": 0.27, "from_the_added_atom_angstrom": 1.9, "bonds": "Fe at 1.89, Zr at 2.14, Zr at 2.17, Zr at 2.62 Å"}, {"atom": "O21", "spin": 0.13, "from_the_added_atom_angstrom": 1.8, "bonds": "Fe at 1.77, Zr at 2.15, Zr at 2.17 Å"}], "other_minima": [{"uncorrected_energy_over_this_in_hse06_ev": 0.27, "unpaired_electrons": 6, "carriers": "some trapped elsewhere in the film"}], "unpaired_electrons_tried_in_either_method": [0, 2, 4, 6], "starts": {"HSE06": 2, "r²SCAN": 22}, "largest_force_ev_per_angstrom": 0.019, "relaxed_positions_of_atoms_that_moved_over_0.15_angstrom": {"O4": [10.86, 6.48, 10.38], "O5": [4.44, 6.97, 3.09], "O6": [2.75, 10.76, 8.22], "O7": [4.74, 0.71, 9.62], "O9": [6.15, 7.2, 8.04], "O12": [7.08, 1.16, 4.99], "O15": [7.67, 9.8, 8.38], "O16": [8.54, 7.47, 10.01], "O17": [2.41, 2.26, 8.66], "O19": [9.81, 2.77, 7.34], "O20": [8.24, 10.59, 3.5], "O21": [4.55, 8.76, 8.88], "O22": [7.45, 11.33, 10.67], "O27": [9.48, 9.9, 10.54], "O28": [7.23, 3.19, 10.33], "O31": [8.74, 5.46, 1.14], "O33": [5.92, 9.41, 2.99], "O34": [1.09, 5.6, 1.19], "O35": [10.55, 11.05, 2.59], "O39": [4.91, 0.8, 1.85], "O41": [4.57, 7.05, 6.07], "O43": [-0.57, 3.81, 2.26], "O48": [7.26, 1.42, 7.95], "O49": [6.96, 4.11, 7.21], "O50": [3.82, 6.9, 0.14], "O52": [0.37, 8.49, 1.05], "O53": [8.14, -2.36, 1.47], "O56": [7.38, 1.16, 1.88], "O58": [0.06, 0.72, 8.52], "O61": [8.72, 5.03, 9.15], "O64": [5.44, 5.37, 9.42], "O66": [5.18, 9.73, 0.25], "O68": [6.71, 9.34, 5.58], "O69": [5.23, 10.86, 7.19], "O70": [6.35, 7.47, 10.94], "Zr73": [6.73, 3.15, 5.27], "Zr77": [9.5, 7.63, 0.96], "Zr81": [6.26, 0.14, 3.33], "Zr82": [8.86, -0.1, 1.3], "Zr83": [0.47, 1.48, 6.56], "Zr84": [10.54, 4.47, 0.51], "Zr89": [5.34, 5.42, 7.13], "Zr90": [7.18, 5.49, -0.23], "Zr93": [4.09, 1.12, 7.71], "Zr94": [3.54, 10.27, 10.06], "Zr96": [5.27, 8.8, 6.85], "Zr97": [4.54, 8.5, 1.79], "Zr101": [7.19, 11.24, 6.72], "Zr104": [9.65, 10.28, 8.56], "Zr107": [7.28, 9.31, 10.36], "Zr108": [6.2, 1.5, 11.07], "Fe109": [5.1, 7.22, 9.54]}}, {"charge": "+3", "unpaired_electrons": 5, "carriers": "on or beside the defect", "lowest_of_the_charges_tried_at_fermi_levels": "above 0.86 eV and below 1.92 eV", "formation_energy_in_r2scan_ev": -4.3, "correction_included_in_hse06_ev": 1.12, "bonds_of_the_added_Fe": "O at 1.89, O at 1.90, O at 1.99, O at 2.01, O at 2.06 Å", "atoms_with_most_spin": [{"atom": "Fe109", "spin": 4.16}, {"atom": "O70", "spin": 0.22, "from_the_added_atom_angstrom": 1.9, "bonds": "Fe at 1.90, Zr at 2.15, Zr at 2.20, Zr at 2.48 Å"}, {"atom": "O21", "spin": 0.17, "from_the_added_atom_angstrom": 1.9, "bonds": "Fe at 1.89, Zr at 2.15, Zr at 2.16, Zr at 2.44 Å"}, {"atom": "O9", "spin": 0.14, "from_the_added_atom_angstrom": 2.1, "bonds": "Zr at 2.04, Fe at 2.06, Zr at 2.11 Å"}], "other_minima": [{"uncorrected_energy_over_this_in_hse06_ev": 0.15, "unpaired_electrons": 5}], "unpaired_electrons_tried_in_either_method": [1, 3, 5], "starts": {"HSE06": 2, "r²SCAN": 15}, "largest_force_ev_per_angstrom": 0.011, "relaxed_positions_of_atoms_that_moved_over_0.15_angstrom": {"O6": [2.77, 10.75, 8.23], "O7": [4.76, 0.74, 9.6], "O9": [6.16, 7.16, 7.95], "O12": [7.07, 1.17, 4.96], "O15": [7.7, 9.82, 8.31], "O16": [8.43, 7.46, 9.97], "O17": [2.38, 2.26, 8.63], "O19": [9.82, 2.78, 7.35], "O20": [8.24, 10.58, 3.52], "O21": [5.04, 9.05, 9.01], "O22": [7.47, 11.33, 10.59], "O26": [9.44, 7.22, 3.0], "O27": [9.48, 9.83, 10.54], "O28": [7.2, 3.12, 10.34], "O31": [8.68, 5.54, 1.15], "O33": [5.9, 9.38, 3.05], "O35": [10.53, 11.05, 2.57], "O43": [-0.63, 3.82, 2.19], "O48": [7.29, 1.44, 7.88], "O49": [7.01, 4.14, 7.24], "O50": [3.72, 6.82, 0.39], "O52": [0.36, 8.52, 1.01], "O53": [8.09, -2.32, 1.45], "O56": [7.37, 1.1, 1.85], "O58": [0.05, 0.71, 8.52], "O63": [2.38, 8.32, 9.12], "O64": [5.44, 5.33, 9.46], "O66": [5.17, 9.87, 0.43], "O68": [6.72, 9.32, 5.6], "O69": [5.25, 10.9, 7.12], "O70": [6.26, 7.52, 11.04], "O71": [10.67, 8.6, 8.19], "Zr73": [6.74, 3.17, 5.3], "Zr82": [8.84, -0.15, 1.28], "Zr83": [0.47, 1.47, 6.56], "Zr84": [10.44, 4.54, 0.44], "Zr89": [5.36, 5.45, 7.18], "Zr90": [7.11, 5.55, -0.23], "Zr93": [4.11, 1.11, 7.67], "Zr94": [3.6, 10.28, 10.06], "Zr101": [7.21, 11.24, 6.68], "Zr104": [9.66, 10.26, 8.57], "Zr107": [7.1, 9.35, 10.26], "Zr108": [6.17, 1.48, 11.08], "Fe109": [4.99, 7.28, 9.65]}}, {"charge": "+2", "unpaired_electrons": 4, "carriers": "on or beside the defect", "lowest_of_the_charges_tried_at_fermi_levels": "above 1.92 eV and below 3.65 eV", "formation_energy_in_r2scan_ev": -2.84, "correction_included_in_hse06_ev": 0.72, "bonds_of_the_added_Fe": "O at 2.06, O at 2.11, O at 2.12, O at 2.18, O at 2.25 Å", "atoms_with_most_spin": [{"atom": "Fe109", "spin": 3.66}], "other_minima": [{"uncorrected_energy_over_this_in_hse06_ev": 0.12, "unpaired_electrons": 4}], "unpaired_electrons_tried_in_either_method": [0, 2, 4], "starts": {"HSE06": 2, "r²SCAN": 15}, "largest_force_ev_per_angstrom": 0.03, "relaxed_positions_of_atoms_that_moved_over_0.15_angstrom": {"O9": [6.06, 7.27, 8.1], "O41": [4.49, 7.07, 6.13], "O50": [3.68, 6.76, 0.49], "O63": [2.4, 8.17, 9.1], "O64": [5.5, 5.28, 9.48], "Fe109": [4.35, 7.21, 9.34]}}, {"charge": "+1", "unpaired_electrons": 3, "carriers": "on or beside the defect", "lowest_of_the_charges_tried_at_fermi_levels": "above 3.65 eV and below 4.53 eV", "formation_energy_in_r2scan_ev": -0.24, "correction_included_in_hse06_ev": 0.28, "bonds_of_the_added_Fe": "O at 2.05, O at 2.13, O at 2.22, O at 2.30, O at 2.31 Å", "atoms_with_most_spin": [{"atom": "Fe109", "spin": 2.99}], "other_minima": [{"uncorrected_energy_over_this_in_hse06_ev": 0.14, "unpaired_electrons": 3}, {"uncorrected_energy_over_this_in_hse06_ev": 0.59, "unpaired_electrons": 1}, {"uncorrected_energy_over_this_in_hse06_ev": 0.75, "unpaired_electrons": 5, "carriers": "some trapped elsewhere in the film"}], "unpaired_electrons_tried_in_either_method": [1, 3, 5], "starts": {"HSE06": 4, "r²SCAN": 17}, "largest_force_ev_per_angstrom": 0.026, "relaxed_positions_of_atoms_that_moved_over_0.15_angstrom": {"O9": [6.39, 7.23, 7.84], "O64": [5.53, 5.34, 9.48], "Fe109": [4.13, 7.18, 9.48]}}, {"charge": "0", "unpaired_electrons": 2, "carriers": "on or beside the defect", "lowest_of_the_charges_tried_at_fermi_levels": "above 4.53 eV", "formation_energy_in_r2scan_ev": 3.09, "bonds_of_the_added_Fe": "O at 2.06, O at 2.10, O at 2.13, O at 2.14, O at 2.35 Å", "atoms_with_most_spin": [{"atom": "Fe109", "spin": 2.58}, {"atom": "Zr90", "spin": -0.27, "from_the_added_atom_angstrom": 2.5, "bonds": "O at 2.03, O at 2.15, O at 2.15, O at 2.19, O at 2.21, O at 2.26 Å"}, {"atom": "Zr88", "spin": -0.11, "from_the_added_atom_angstrom": 2.7, "bonds": "O at 2.08, O at 2.09, O at 2.10, O at 2.10, O at 2.11, O at 2.11 Å"}], "other_minima": [{"uncorrected_energy_over_this_in_hse06_ev": 0.14, "unpaired_electrons": 4, "carriers": "some trapped elsewhere in the film"}], "unpaired_electrons_tried_in_either_method": [0, 2, 4], "starts": {"HSE06": 2, "r²SCAN": 17}, "largest_force_ev_per_angstrom": 0.036, "relaxed_positions_of_atoms_that_moved_over_0.15_angstrom": {"O9": [6.32, 7.17, 7.82], "Fe109": [5.06, 7.1, 9.79]}}]}